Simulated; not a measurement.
{"title": "First ligand exchange, on amorphous HfO₂ with 6.7 OH per nm²: AlMe₂Cl monomer binds at O–H and loses Me as CH₄", "sort": "first ligand exchange", "process": "Steps of this sort occur in a precursor's half-cycle of atomic layer deposition. These molecules and this surface are one of many combinations that were calculated for comparison, and need not be a working process.", "equation": "O–H* + AlMe₂Cl → O–AlMeCl* + CH₄", "notation": "A star marks what is bound to the surface. Me is methyl. AlMe₂Cl arrives as a monomer. Such compounds can form dimers or chains, and the energies leave out what it takes to part those.", "surface": "amorphous HfO₂ with 6.7 OH per nm²", "molecules": ["AlMe₂Cl, chlorodimethylaluminium (DMAC)", "CH₄, methane"], "series": [{"series": "on several surfaces: AlMe₂Cl monomer binds at X–H and loses Me as CH₄", "what_changes": "the surface", "here": "amorphous HfO₂ with 6.7 OH per nm²"}, {"series": "on amorphous HfO₂ with 6.7 OH per nm²: a precursor of Al binds at O–H and loses Me as CH₄", "what_changes": "the rest of the precursor", "here": "AlMe₂Cl monomer"}, {"series": "on amorphous HfO₂ with 6.7 OH per nm²: AlMe₂Cl monomer loses one Me after another, the first as it arrives from the gas", "what_changes": "the number of ligands already lost", "here": 0}], "method": {"slab": "The slab was cut from a glass that the learned potential PET-MAD-S 1.6 quenched from the melt, and that r²SCAN+rVV10 relaxed to zero stress. Its lower part is held, and carries three split water molecules. That potential placed the water, and annealed the slab, and r²SCAN+rVV10 then chose among several forms. This is one patch of 1.2 nm² of one glass, whose sites differ from each other and from other patches'. For this record DFT relaxed all but the 49 held atoms of the slab's 105 (Hf₂₈H₁₄O₆₃), in a periodic cell of 11.05 by 10.82 Å at 92° (1.19 nm²) that is 30 Å high. Any DFT that went into making the slab beforehand, as for its lattice constants, was done in our DFT code, another plane-wave PAW code.", "dft": "Plane-wave PAW DFT in VASP 6.6.1, with a cutoff of 500 eV, the Γ point alone, Gaussian smearing of 0.01 eV and a dipole correction. Each gas is one molecule in a box, at the same cutoff. The PAW datasets are VASP's Al, C_GW_new, Cl_h, H_GW, Hf_sv_GW and O_GW_new, whose projectors are applied in real space on slabs. Structures were converged on r²SCAN+rVV10's own forces, to 0.03 eV/Å unless a doubt says otherwise, by our optimiser, in which a learned potential only chooses the next point. Each energy is then a single point from a fresh start, with its total moment held at a whole number. Where a closed shell on a slab had orbitals that polarise easily, or a narrow gap, a start with opposed moments was tried too, and a triplet if that won, if the gap was narrow or, in r²SCAN+rVV10, if one atom had filled and empty levels close together. A molecule with a small gap was tried at other total moments. Other methods began from r²SCAN+rVV10's moments, and on a slab kept an open shell's total. The lowest state is given, and that search can miss a lower one. The values in HSE06-D3(BJ), rev-vdW-DF2 and RPBE are such single points on r²SCAN+rVV10's structures, and not those methods' own minima or saddles. RPBE has no dispersion term, so can put a state that dispersion binds, as it does a large adsorbed molecule, far too high. Short launches in RPBE start each run, seed its spins, and print the charges of r²SCAN+rVV10's orbitals, which they then hold still. Their energies and forces, of which VASP can warn, aren't used.", "search": "Paths were searched with the potential PET-MAD (PET-MAD-S 1.6, learned from r²SCAN without spin), with D3(BJ) added. From 32 choices of reacting atoms it relaxed 235 poses with the bonds half made, tried to climb from 34 of them to saddles, and drove the bonds from 20 other starts, and found 45 paths, repeats included. The choices were of these sorts: at an OH bonded to one Hf, with that group's own hydrogen; at an OH bonded to two Hf, with that group's own hydrogen; at an OH bonded to one Hf, with the proton of a neighbour, an OH bonded to one Hf; at an OH bonded to one Hf, with the proton of a neighbour, an OH bonded to two Hf; at an OH bonded to two Hf, with the proton of a neighbour, an OH bonded to two Hf; at an OH bonded to two Hf, with that group's own hydrogen, from a start that also touches an OH bonded to one Hf; at an OH bonded to one Hf, with that group's own hydrogen, from a start that also touches an OH bonded to two Hf; at an OH bonded to two Hf, with that group's own hydrogen, from a start that also touches an O atom bonded to three Hf. A second learned potential made 187 further searches for saddles and relaxed 200 poses of the adsorbed gas. The path that is given began as the second potential's proposal. 10 of the lowest paths were then tried in DFT. The record gives one that runs downhill from the gas if there is one, and otherwise the lowest, preferring those without side reactions. Each saddle has a negative curvature in DFT, and was followed down on both sides. A lower path, or another reaction altogether, may exist. Any barrier between the gas and the path's start wasn't searched for in DFT.", "zero_point_terms": "They are harmonic, from the vibrations of 16 atoms at and around the reacting bonds, with all the others held. Each is for r²SCAN+rVV10's own states, and needn't suit a method whose value is between others. DFT's are from central differences of 0.03 Å, which soften the turning of an X–H, so that a free H₂'s or HF's reads up to about 200i cm⁻¹. "}, "known_errors": ["This sort of step missed our check against measurements. Against 4 measured apparent activation energies, of silanes with silica's OH and of water with Al–CH₃, with zero-point terms added, r²SCAN+rVV10 was off by 0.27 eV on average (31% of their mean size), and too low in 2. On the same structures the error was 0.26 eV (30%) in HSE06-D3(BJ), 0.28 eV (33%) in rev-vdW-DF2, 0.48 eV (56%) in RPBE. Of 5 differences over 0.3 eV between those cases, r²SCAN+rVV10 had the right sign in 3, and was off by 0.45 eV (55%) on average. One reference was measured in supercritical CO₂, and one is our slope through two measured rates. No barrier of a metal precursor, or on a nitride, was checked. As a rough test of energies, one molecule's ligand exchanges in r²SCAN+rVV10 released this share of a whole cycle's measured heat, which includes the film's condensation: 72% for Al₂O₃. These checks, and any counts of repeated searches, are from calculations in our DFT code, another code. On our DFT code's structures for 81 cases, VASP's barriers and energies differed from that code's by a mean 0.016 eV in r²SCAN+rVV10 (1.4% of their mean size), by 0.009 eV or less in HSE06-D3(BJ) and RPBE (under 1%), and by 0.031 eV in rev-vdW-DF2 (3%). In the 38 quickest of 64 cases that were repeated whole, r²SCAN+rVV10's values differed by a median 0.013 eV (1%). But three of those searches ended with another path or site, and had values up to fourfold, or 1.5 eV, apart.", "In 97 random steps of this kind, searched with one potential, a second search with twice the tries found a path more than 0.1 eV lower, or one with no barrier, in 16, where barriers averaged 0.9 eV. Three slower ones hadn't ended, and neither search can find a mechanism that wasn't among its routes.", "In our DFT code, a finer k-mesh moved barriers and reaction energies by under 0.01 eV on average (under 1%), and by 0.17 eV at most.", "Energies are electronic ones, extrapolated to no smearing, with no zero-point, thermal or entropy terms and no spin–orbit coupling. They hold for this slab and coverage, and the slab's size wasn't varied for this case."], "doubts": ["Some of these results are doubtful; see the notes after them."], "reacting_bonds": {"site_and_mechanism": "at an OH bonded to one Hf, with the proton of a neighbour, an OH bonded to two Hf", "bonds_to_form": ["H95–C107", "Al106–O103"], "bonds_to_break": ["O94–H95", "Al106–C107"]}, "outcome": "One saddle was found on the path.", "values": [{"quantity": "barrier", "definition": "The energy of the saddle less that of the path's start.", "eV": {"r²SCAN+rVV10": 0.7, "HSE06-D3(BJ)": 0.73, "rev-vdW-DF2": 0.68, "RPBE": 0.79}, "agreement": "The slab's 3 methods with dispersion span 0.05 eV, or 7% of r²SCAN+rVV10's value.", "zero_point_term_to_add_eV": {"r²SCAN+rVV10": -0.1}}, {"quantity": "saddle's energy from the gas", "definition": "The energy of the saddle less that of the reactants apart. It's negative where the saddle lies below the gas's level.", "eV": {"r²SCAN+rVV10": -1.55, "HSE06-D3(BJ)": -1.47, "rev-vdW-DF2": -1.33, "RPBE": -0.44}, "agreement": "The slab's 3 methods with dispersion agree on the sign, and span 0.22 eV, or 14% of r²SCAN+rVV10's value. RPBE, without dispersion, has the same sign as r²SCAN+rVV10.", "zero_point_term_to_add_eV": {"r²SCAN+rVV10": -0.02}}, {"quantity": "reverse barrier", "definition": "The energy of the saddle less that of the path's end.", "eV": {"r²SCAN+rVV10": 2.0, "HSE06-D3(BJ)": 2.14, "rev-vdW-DF2": 1.93, "RPBE": 1.93}, "agreement": "The slab's 3 methods with dispersion span 0.21 eV, or 11% of r²SCAN+rVV10's value.", "zero_point_term_to_add_eV": {"r²SCAN+rVV10": -0.1}}, {"quantity": "adsorption energy", "definition": "The energy of the path's start less that of the reactants apart. It's negative where the gas binds. The value includes a change of the surface's own, in which O51–Hf55 parted. Only places near the reacting sites were searched.", "eV": {"r²SCAN+rVV10": -2.25, "HSE06-D3(BJ)": -2.2, "rev-vdW-DF2": -2.01, "RPBE": -1.23}, "agreement": "The slab's 3 methods with dispersion agree on the sign, and span 0.24 eV, or 11% of r²SCAN+rVV10's value. RPBE, without dispersion, has the same sign as r²SCAN+rVV10.", "zero_point_term_to_add_eV": {"r²SCAN+rVV10": 0.08}}, {"quantity": "reaction energy", "definition": "The energy of the products apart less that of the reactants apart. It's negative where the step releases energy. The surface after was relaxed from this path's end, and may not be in its lowest form.", "eV": {"r²SCAN+rVV10": -3.33, "HSE06-D3(BJ)": -3.34, "rev-vdW-DF2": -3.05, "RPBE": -2.45}, "agreement": "The slab's 3 methods with dispersion agree on the sign, and span 0.29 eV, or 9% of r²SCAN+rVV10's value. RPBE, without dispersion, has the same sign as r²SCAN+rVV10.", "zero_point_term_to_add_eV": {"r²SCAN+rVV10": 0.07}}, {"quantity": "reaction energy to the lowest product found", "definition": "The same equation's energy, to the lowest product of a separate search over sites and conformers, which a learned potential proposed and DFT relaxed. No path to that product was calculated. This case's series take this value. Its route or site, before it relaxed: at an OH bonded to one Hf, with that group's own hydrogen. In it O103 is bonded to Al106 and Hf55; Al106 is bonded to O103, O100, C107 and Cl115.", "eV": {"r²SCAN+rVV10": -3.44, "HSE06-D3(BJ)": -3.42, "rev-vdW-DF2": -3.15, "RPBE": -2.57}, "agreement": "The slab's 3 methods with dispersion agree on the sign, and span 0.29 eV, or 8% of r²SCAN+rVV10's value. RPBE, without dispersion, has the same sign as r²SCAN+rVV10."}, {"quantity": "reaction energy before anything leaves", "definition": "The energy of the path's end less that of the reactants apart.", "eV": {"r²SCAN+rVV10": -3.55, "HSE06-D3(BJ)": -3.61, "rev-vdW-DF2": -3.25, "RPBE": -2.37}, "agreement": "The slab's 3 methods with dispersion agree on the sign, and span 0.36 eV, or 10% of r²SCAN+rVV10's value. RPBE, without dispersion, has the same sign as r²SCAN+rVV10.", "zero_point_term_to_add_eV": {"r²SCAN+rVV10": 0.08}}, {"quantity": "desorption energy of what leaves", "definition": "The energy of the products apart less that of the path's end. It includes the surface's relaxation afterwards, and no barrier to it was searched for.", "eV": {"r²SCAN+rVV10": 0.22, "HSE06-D3(BJ)": 0.27, "rev-vdW-DF2": 0.2, "RPBE": -0.08}, "agreement": "The slab's 3 methods with dispersion agree on the sign, and span 0.07 eV, or 32% of r²SCAN+rVV10's value. RPBE, without dispersion, has the opposite sign to r²SCAN+rVV10.", "zero_point_term_to_add_eV": {"r²SCAN+rVV10": -0.02}}], "rate_constants": {"about": "log₁₀ of rates in s⁻¹ over one saddle at one site, by harmonic transition-state theory. Each takes its method's energies, and r²SCAN+rVV10's quantum vibrations of the atoms that the zero-point terms cover, with those under 50 cm⁻¹ raised to that. The spread is that of the methods with dispersion. It isn't the whole error, since tunnelling, other paths, anharmonic motion and the other atoms' entropy are left out. None is given where a barrier is too low for the theory, or from a molecule that the method binds by under 3kT. They haven't been checked against measurements, and aren't rates of growth or etching.", "tables": [{"of": "From the path's start over the saddle. The molecule can desorb instead, so this doesn't rank gases by how readily they react.", "rates": [{"celsius": 100, "log10_per_second": {"r²SCAN+rVV10": 4.5, "HSE06-D3(BJ)": 4.1, "rev-vdW-DF2": 4.7, "RPBE": 3.2}, "spread_in_decades": 0.6}, {"celsius": 200, "log10_per_second": {"r²SCAN+rVV10": 6.2, "HSE06-D3(BJ)": 5.9, "rev-vdW-DF2": 6.4, "RPBE": 5.2}, "spread_in_decades": 0.5}, {"celsius": 300, "log10_per_second": {"r²SCAN+rVV10": 7.3, "HSE06-D3(BJ)": 7.1, "rev-vdW-DF2": 7.4, "RPBE": 6.5}, "spread_in_decades": 0.3}, {"celsius": 400, "log10_per_second": {"r²SCAN+rVV10": 8.1, "HSE06-D3(BJ)": 7.9, "rev-vdW-DF2": 8.2, "RPBE": 7.4}, "spread_in_decades": 0.3}]}, {"of": "Backwards from the path's end over the saddle. The molecule can desorb instead, so this doesn't rank gases by how readily they react.", "rates": [{"celsius": 100, "log10_per_second": {"r²SCAN+rVV10": -14.9, "HSE06-D3(BJ)": -16.7, "rev-vdW-DF2": -13.8, "RPBE": null}, "spread_in_decades": 2.9}, {"celsius": 200, "log10_per_second": {"r²SCAN+rVV10": -9.6, "HSE06-D3(BJ)": -11.0, "rev-vdW-DF2": -8.7, "RPBE": null}, "spread_in_decades": 2.3}, {"celsius": 300, "log10_per_second": {"r²SCAN+rVV10": -6.1, "HSE06-D3(BJ)": -7.3, "rev-vdW-DF2": -5.4, "RPBE": null}, "spread_in_decades": 1.9}, {"celsius": 400, "log10_per_second": {"r²SCAN+rVV10": -3.7, "HSE06-D3(BJ)": -4.7, "rev-vdW-DF2": -3.1, "RPBE": null}, "spread_in_decades": 1.6}]}]}, "notes": ["Al106–C107 parted between intermediate 1 and the path's end, along a rough scan that rose by 0.01 eV at most and stayed below the highest saddle.", "Where two minima follow each other on the path, the saddle between them wasn't located. They can differ in conformation or in bonding.", "HSE06-D3(BJ)'s exact exchange is on VASP's coarser grid (PRECFOCK = Fast). "], "states": {"about": "All of these are r²SCAN+rVV10's, unless a key names another method. An atom's number is its place in the cell, and a bonded neighbour is any atom within about 1.3 times the sum of the covalent radii, which at a saddle can be a mere contact. Energies count from the surface before the step, with any arriving gas far away. An imaginary wavenumber is from DFT's curvature along a direction that the optimiser's model gave, so its size is roughly a lower limit. Stiff vibrations are the harmonic ones above 1300 cm⁻¹, of the atoms around the reacting bonds alone. A slab's gap and edges are those of the whole thin slab at its k-points, surface states and underside included, so they aren't the material's own. Where a molecule has no bound empty level, its LUMO is a state of its box. The dipole is the whole cell's, and is positive where its positive end is on top. Bader's charges are from VASP's smooth valence density, in basins that critic2 found, and in tests lay up to 0.23 e from those of our DFT code (about 6% of Si's, and 10% of H's). ", "in_order": [{"state": "the surface before the step", "is": "a minimum", "lengths_Å": {"O94–H95": 0.96}, "stiff_vibrations_per_cm": [3817, 3840], "bonded_neighbours_Å": {"O94": "H95 0.96, Hf84 2.09, Hf55 2.19", "H95": "O94 0.96", "O103": "H104 0.96, Hf55 2.03"}, "bader_charges_e": {"O94": -1.34, "H95": 0.67, "O103": -1.28}, "gap_eV": {"r²SCAN+rVV10": 4.26, "HSE06-D3(BJ)": 5.28}, "band_edges_from_the_vacuum_eV": {"r²SCAN+rVV10": {"highest_filled": -5.68, "lowest_empty": -1.43}, "HSE06-D3(BJ)": {"highest_filled": -6.39, "lowest_empty": -1.11}}, "dipole_e_Å": 0.45}, {"state": "the arriving gas", "is": "a molecule of AlC₂H₆Cl", "lengths_Å": {"Al106–C107": 1.94}, "bonded_neighbours_Å": {"Al106": "C111 1.94, C107 1.94, Cl115 2.11", "C107": "H110 1.09, H109 1.09, H108 1.10, Al106 1.94"}, "bader_charges_e": {"Al106": 2.27, "C107": -0.69}, "homo_lumo_gap_eV": {"r²SCAN+rVV10": 5.8, "HSE06-D3(BJ)": 6.48}}, {"state": "the path's start", "is": "a minimum", "energy_eV": -2.25, "lengths_Å": {"H95–C107": 2.34, "Al106–O103": 1.8, "O94–H95": 0.96, "Al106–C107": 1.97}, "bonded_neighbours_Å": {"O94": "H95 0.96, Hf84 2.10, Hf55 2.17", "H95": "O94 0.96", "O103": "H104 1.02, Al106 1.80, Hf55 2.10", "Al106": "O103 1.80, C111 1.95, C107 1.97, Cl115 2.29", "C107": "H108 1.10, H109 1.10, H110 1.10, Al106 1.97"}, "bader_charges_e": {"O94": -1.34, "H95": 0.66, "O103": -1.46, "Al106": 2.34, "C107": -0.66, "sum over the atoms from the gas": 0.05}, "gap_eV": {"r²SCAN+rVV10": 4.35, "HSE06-D3(BJ)": 5.28}, "dipole_e_Å": 0.06, "other_bonds_since_the_reactants": "Hf24–O51, Hf55–Cl115 and Hf74–O97 formed, and O51–Hf55 parted"}, {"state": "the saddle", "is": "a saddle", "energy_eV": -1.55, "lengths_Å": {"H95–C107": 1.32, "Al106–O103": 1.77, "O94–H95": 1.32, "Al106–C107": 2.12}, "angles_deg": {"O94–H95–C107": 170, "Al106–C107–H95": 70, "C107–Al106–O103": 112}, "imaginary_wavenumber_per_cm": 912, "bonded_neighbours_Å": {"O94": "Hf84 2.03, Hf55 2.05", "H95": "C107 1.32", "O103": "H104 1.02, Al106 1.77, Hf55 2.14", "Al106": "O103 1.77, C111 1.94, C107 2.12, Cl115 2.17", "C107": "H110 1.09, H109 1.10, H108 1.10, H95 1.32, Al106 2.12"}, "bader_charges_e": {"O94": -1.27, "H95": 0.42, "O103": -1.48, "Al106": 2.37, "C107": -0.61}, "gap_eV": {"r²SCAN+rVV10": 4.29, "HSE06-D3(BJ)": 5.22}, "dipole_e_Å": 0.3, "other_bonds_since_the_reactants": "Hf24–O51 formed, and O51–Hf55 parted"}, {"state": "intermediate 1", "is": "a minimum", "energy_eV": -1.77, "lengths_Å": {"H95–C107": 1.11, "Al106–O103": 1.74, "O94–H95": 1.97, "Al106–C107": 2.53}, "other_bonds_since_the_reactants": "O51–Hf55 parted"}, {"state": "the path's end", "is": "a minimum", "energy_eV": -3.55, "lengths_Å": {"H95–C107": 1.09, "Al106–O103": 1.82, "O94–H95": 4.65, "Al106–C107": 5.41}, "bonded_neighbours_Å": {"O94": "Al106 1.79, Hf84 2.04, Hf55 2.16", "H95": "C107 1.09", "O103": "H104 0.99, Al106 1.82, Hf55 2.16", "Al106": "O94 1.79, O103 1.82, C111 1.94, Cl115 2.15", "C107": "H109 1.09, H108 1.09, H110 1.09, H95 1.09"}, "bader_charges_e": {"O94": -1.43, "H95": -0.02, "O103": -1.48, "Al106": 2.39, "C107": 0.01}, "gap_eV": {"r²SCAN+rVV10": 4.25, "HSE06-D3(BJ)": 5.32}, "dipole_e_Å": -0.16, "other_bonds_since_the_reactants": "O94–Al106 formed"}, {"state": "the surface after the step", "is": "a minimum", "lengths_Å": {"Al106–O103": 1.82}, "stiff_vibrations_per_cm": [1432, 1445, 3002, 3081, 3085, 3169], "bonded_neighbours_Å": {"O94": "Al106 1.79, Hf84 2.04, Hf55 2.15", "O103": "H104 1.00, Al106 1.82, Hf55 2.16", "Al106": "O94 1.79, O103 1.82, C111 1.94, Cl115 2.15"}, "bader_charges_e": {"O94": -1.43, "O103": -1.49, "Al106": 2.39}, "gap_eV": {"r²SCAN+rVV10": 4.25, "HSE06-D3(BJ)": 5.31}, "band_edges_from_the_vacuum_eV": {"r²SCAN+rVV10": {"highest_filled": -6.61, "lowest_empty": -2.36}, "HSE06-D3(BJ)": {"highest_filled": -7.32, "lowest_empty": -2.01}}, "dipole_e_Å": -0.16, "other_bonds_since_the_reactants": "O94–Al106 formed"}, {"state": "the leaving gas", "is": "a molecule of CH₄", "lengths_Å": {"H95–C107": 1.09}, "bonded_neighbours_Å": {"H95": "C107 1.09", "C107": "H110 1.09, H108 1.09, H95 1.09, H109 1.09"}, "bader_charges_e": {"H95": 0.01, "C107": 0.01}, "homo_lumo_gap_eV": {"r²SCAN+rVV10": 9.67, "HSE06-D3(BJ)": 10.15}}]}, "structures": {"about": "Positions in Å of the reacting groups and the atoms that hold them, with the vacuum along +z. The slab is periodic in its plane, so two bonded atoms may be printed a cell apart. The minima and saddles are r²SCAN+rVV10's.", "the path's start": "Hf55 4.19 4.96 17.03; Hf84 1.92 6.82 15.39; O94 2.91 6.70 17.24; H95 2.86 7.26 18.02; O103 5.36 5.98 18.44; H104 6.10 6.57 18.05; Al106 4.64 6.23 20.07; C107 3.66 7.95 20.11; H108 3.79 8.46 21.07; H109 2.57 7.85 19.98; H110 4.02 8.64 19.34; C111 5.78 5.71 21.56; H112 6.59 6.43 21.72; H113 6.24 4.73 21.41; H114 5.22 5.66 22.50; Cl115 3.15 4.56 19.56", "the saddle": "Hf55 4.14 4.98 16.86; Hf84 1.95 6.81 15.41; O94 2.91 6.58 17.19; H95 3.04 7.30 18.28; O103 5.24 5.97 18.41; H104 6.01 6.53 18.04; Al106 4.25 6.51 19.77; C107 3.07 8.19 19.25; H108 2.63 8.09 20.25; H109 2.28 8.66 18.65; H110 3.89 8.92 19.29; C111 5.19 7.07 21.37; H112 5.87 7.91 21.18; H113 5.80 6.25 21.76; H114 4.51 7.38 22.17; Cl115 2.92 4.80 19.92", "the path's end": "Hf55 4.17 4.72 16.66; Hf84 1.96 6.80 15.41; O94 2.97 6.45 17.14; H95 0.43 10.28 17.85; O103 5.04 5.68 18.38; H104 5.86 6.18 18.11; Al106 3.64 6.79 18.77; C107 0.41 11.12 18.54; H108 0.92 10.86 19.47; H109 -0.63 11.37 18.77; H110 0.89 11.99 18.09; C111 4.12 8.62 19.20; H112 4.43 9.15 18.30; H113 4.94 8.66 19.93; H114 3.29 9.18 19.64; Cl115 2.40 5.69 20.12"}, "notes_on_the_results": {"doubts": ["By the path's start, Hf24–O51 formed too. The equation doesn't show that, and the energies include it."]}, "run_times": ["search for the step's paths with the learned potential PET-MAD and D3(BJ) (115 atoms): 8,366 s on 16 vCPUs (AMD EPYC).", "first guesses at the step's saddles with the learned potential PET-MAD and D3(BJ) (115 atoms): 582 s on 16 vCPUs (AMD EPYC).", "searches for saddles and their ends with a learned potential, and not DFT, 3 runs (115 atoms): 37 to 249 s each on one shared H100.", "turning groups about their bonds, with no energies: 3 s on 4 vCPUs (AMD EPYC).", "relaxations with a learned potential, and not DFT, 2 runs (110 to 115 atoms): 27 to 50 s each on one shared H100.", "checks of the proposed structures with the learned potential PET-MAD and D3(BJ), 2 runs (115 atoms): 57 to 454 s each on 8 vCPUs (AMD EPYC, Intel Xeon).", "r²SCAN+rVV10 relaxation in VASP, with the learned potential PET-MAD choosing the steps, 11 runs (105 to 115 atoms): 386 to 1,326 s each on 32 vCPUs (AMD EPYC, Intel Xeon).", "r²SCAN+rVV10 single point in VASP, after a rough start in RPBE, 15 runs (105 to 115 atoms): 273 to 436 s each on 32 vCPUs (AMD EPYC, Intel Xeon).", "r²SCAN+rVV10 relaxation of a molecule in VASP, with the learned potential PET-MAD choosing the steps, 3 runs (5 to 10 atoms): 69 to 507 s each on 8 vCPUs (AMD EPYC).", "r²SCAN+rVV10 single point of a molecule in VASP, after a rough start in RPBE, 3 runs (5 to 10 atoms): 95 to 121 s each on 8 vCPUs (AMD EPYC).", "r²SCAN+rVV10 search for saddles and their ends in VASP, with the learned potential PET-MAD choosing the steps (115 atoms): 13,412 s on 32 vCPUs (AMD EPYC).", "search for the lowest product with the learned potential PET-MAD and D3(BJ) (115 atoms): 564 s on 16 vCPUs (AMD EPYC).", "rev-vdW-DF2 single point in VASP, after a rough start in RPBE, 6 runs (105 to 115 atoms): 221 to 460 s each on 16 vCPUs (AMD EPYC, Intel Xeon).", "RPBE single point in VASP, after a rough start in RPBE, 6 runs (105 to 115 atoms): 175 to 344 s each on 16 vCPUs (AMD EPYC, Intel Xeon).", "HSE06-D3(BJ) single point in VASP, after a rough start in RPBE, 6 runs (105 to 115 atoms): 807 to 1,897 s each on 32 vCPUs (AMD EPYC, Intel Xeon).", "rev-vdW-DF2 single point of a molecule in VASP, after a rough start in RPBE, 2 runs (5 to 10 atoms): 45 to 64 s each on 8 vCPUs (AMD EPYC).", "RPBE single point of a molecule in VASP, after a rough start in RPBE, 2 runs (5 to 10 atoms): 27 to 69 s each on 8 vCPUs (AMD EPYC).", "HSE06-D3(BJ) single point of a molecule in VASP, after a rough start in RPBE, 2 runs (5 to 10 atoms): 24 to 46 s each on 8 vCPUs (AMD EPYC).", "r²SCAN+rVV10 force constants by finite differences in VASP, 5 runs (105 to 115 atoms): 4,547 to 11,405 s each on 32 vCPUs (AMD EPYC, Intel Xeon).", "r²SCAN+rVV10 force constants by finite differences in VASP, 2 runs (5 to 10 atoms): 713 to 2,296 s each on 8 vCPUs (AMD EPYC)."]}